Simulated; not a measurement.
{"formula": "RbO3", "space_group": "P2_1", "property": "effective masses", "method": {"name": "r²SCAN without spin–orbit coupling or phonons, as the bare bands' conductivity masses, averaged over each edge's carriers at 300 K", "program": "The DFT code and BoltzTraP2 26.3.1"}, "notes": ["A carrier's mass is the harmonic mean over directions.", "The distance to the next band is the least at one k-point, among the states within 0.1 eV of the edge.", "The moments are held in their order, which a real crystal may have lost at 300 K. Another order, even of nearly the same energy, can halve or double a heavy mass.", "Coordinates of k are in the reciprocal axes of the conventional cell.", "The remaining notes are on the crystal's structure and ground state.", "r²SCAN can choose the wrong magnetic order, or give one to a crystal that really has none."], "caution": "Some of these results are doubtful; see the notes after them.", "structure": {"cell": {"a": 4.359, "b": 5.922, "c": 5.533, "beta": 99.9}, "sites": [["Rb", "2a", 0.0545, 0, 0.2285], ["O", "2a", 0.2261, 0.4933, 0.3248], ["O", "2a", 0.4841, 0.1821, 0.9073], ["O", "2a", 0.5139, 0.5338, 0.2759]], "relaxed_in": "r²SCAN", "starting_structure": "a calculated one from the Materials Cloud three-dimensional crystals database, as copied in the data set Massive Atomic Diversity"}, "values": {"electron_mass_mₑ": 11, "electron_masses_by_direction_mₑ": {"along [101]": 8.9, "along b": 11, "at 14° from [10−1]": 16}, "electron_density_of_states_mass_mₑ": 12, "effective_density_of_conduction_states_at_300_K_per_cm3": 1e+21, "conduction_bottom_at": "zone-boundary point k = (0.5, 0.5, −0.5)", "distance_to_the_next_conduction_band_of_its_spin_eV": 3.65, "hole_mass_mₑ": 13, "hole_masses_by_direction_mₑ": {"at 6° from [10−1]": 9.0, "along b": 12, "at 19° from [101]": 28}, "hole_density_of_states_mass_mₑ": 12, "effective_density_of_valence_states_at_300_K_per_cm3": 1.1e+21, "valence_top_at": "Γ", "distance_to_the_next_valence_band_of_its_spin_eV": 0.88}, "ground_state": {"method": "r²SCAN", "program": "dft", "energy_above_hull_meV_per_atom": 45, "magnetic_order": "antiferromagnetic"}, "notes_on_the_results": {"notes": ["The gap of these bands, 1.62 eV, is well under HSE06's, 3.22, so their edges may be other states than the real ones, or have other shapes.", "The remaining notes are on the crystal's structure and ground state.", "Where a spin is spread over several atoms, as here, the gap in r²SCAN was typically about half of HSE06's in our tests."], "on_the_method": {"known_error": "We have no test on magnets or on bands as narrow as its electrons' and holes', whose masses depend strongly on the functional, and whose real carriers often hop as small polarons."}}, "run_times": {"this_property": ["r²SCAN single point with band energies, 5 runs (8 atoms, 280 k-points, spin-polarised): from 14 s (bands at 1 k-point) to 28 s (bands at 320 k-points) on 16 vCPUs (AMD EPYC), summing to 1.9 min.", "BoltzTraP2, band interpolation and Boltzmann transport (8 atoms, 4 bands, 443 irreducible k-points): 5 s on 4 vCPUs (AMD EPYC).", "Together these used 30 vCPU-minutes."]}}